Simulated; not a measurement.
{"formula": "MgFe22B6", "space_group": "Fm-3m", "property": "Bader charges", "method": {"name": "r²SCAN, with Bader's analysis of the density", "program": "our DFT code", "known_error": "In our tests on over 100 crystals, our DFT code's and VASP's mean charges of an element differed by 0.01 e in the median, and by about 0.3 e at most, in perchlorates, where our DFT code's match a calculation with all the electrons."}, "notes": ["Sites are numbered by element in the order of the structure's list, and are given only where an element's atoms differ by 0.05 e or more.", "A Bader charge is not an oxidation state: in a salt it's usually smaller, and in an alloy it also counts how the atoms share the space.", "Our own script averages the atoms' charges, and gives any maximum of the density on a bond between two like atoms of a non-metal or metalloid to those atoms.", "Electrons between the atoms, as in an electride, count as an atom's unless the density has a maximum there.", "The remaining notes are on the crystal's structure and ground state.", "r²SCAN puts the magnetic metals Cr, Fe and Co too low in energy beside many of their compounds, so one that has been made can seem unstable, most of all where that element is among its competing phases.", "r²SCAN can give a metal moments that are too large, or that the real one lacks, and can choose the wrong order."], "values": {"mean_charges_e": {"Mg": 1.58, "Fe": 0.2, "B": -0.98}, "charges_of_unlike_sites_e": {"Fe1": 0.34, "Fe2": 0.26, "Fe3": 0.13}, "mean_basin_volumes_Å3": {"Mg": 4.8, "Fe": 11.3, "B": 9.2}}, "structure": {"cell": {"a": 10.716}, "sites": [["Mg", "4a", 0, 0, 0], ["Fe", "8c", 0.25, 0.25, 0.25], ["Fe", "32f", 0.3841, 0.3841, 0.3841], ["Fe", "48h", 0, 0.1729, 0.1729], ["B", "24e", 0.2725, 0, 0]], "relaxed_in": "r²SCAN", "starting_structure": "a calculated one from the Alexandria database"}, "ground_state": {"method": "r²SCAN", "program": "our DFT code", "energy_above_hull_meV_per_atom": 50, "magnetic_order": "ferromagnetic"}, "run_times": {"this_property": ["Our DFT code, r²SCAN single point with Bader charges (29 atoms, 7×7×7 k-mesh, spin-polarised): 82 s on 16 vCPUs (Intel Xeon)."]}}